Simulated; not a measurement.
{"formula": "VCoAs", "space_group": "Pnma", "property": "phonon spectrum", "method": {"name": "harmonic phonons by finite displacements in r²SCAN", "program": "The DFT code for the forces and phonopy 4.13 for the interpolation, with our own scripts for the force constants and sums", "known_error": "In our tests of r²SCAN on magnetic insulators, mostly with a U, the highest optical frequency at Γ, without any longitudinal shift, was typically 1% from the measured one and at worst 35% (17 crystals), and the entropy, which lacks the spins' part, up to 22% too low (4)."}, "notes": ["The force constants are from frozen waves at 8 distinct wavevectors, on a superlattice that is at least 7 Å across.", "On a superlattice under 10 Å across the displacements may be off by 5% or more, since it has few of the long waves on which they rest.", "The sums over the modes are given whether or not the crystal survives to each temperature, and leave out anharmonicity, thermal expansion and the spins' part.", "An instability between the calculated wavevectors could be missed, as could a weak one to a uniform strain.", "The Debye temperature is that of a Debye spectrum with the same mean frequency, and can lie far from the usual one, which rests on the sound waves.", "The dispersion's lines are in the reciprocal axes of the conventional cell, and run from Γ up to the wave that doubles the primitive cell. A point with * is interpolated, which is least sure for the lowest branches, and can make a real mode imaginary. On a superlattice under 10 Å across, a low mode with * can be off by half or more, as one was in our test of HfVGe. Without the LO–TO splitting, its longitudinal modes may be too low at ζ = 0, and any interpolated point is less sure.", "Wavevectors q are in the reciprocal axes of the conventional cell.", "The remaining notes are on the crystal's structure and ground state.", "r²SCAN can choose the wrong magnetic order, or give one to a crystal that really has none."], "caution": "Some of these results are doubtful; see the notes after them.", "structure": {"cell": {"a": 6.032, "b": 3.73, "c": 6.866}, "sites": [["V", "4c", 0.0241, 0.25, 0.1793], ["Co", "4c", 0.1406, 0.25, 0.5601], ["As", "4c", 0.2629, 0.25, 0.8767]], "relaxed_in": "r²SCAN", "starting_structure": "a calculated one from the Materials Project"}, "values": {"has_imaginary_modes": false, "highest_frequency_cm-1": 324, "optical_frequencies_at_gamma_cm-1": [132, 140, 143, 146, 166, 168, 178, 182, 201, 208, 212, 218, 219, 224, 226, 226, 229, 236, 244, 247, 261, 266, 275, 276, 278, 286, 290, 297, 299, 306, 308, 318, 320], "frequencies_at_zone_boundary_cm-1": {"q = (0, 0, 1/2)": [83, 83, 87, 87, 147, 147, 156, 156, 170, 170, 186, 186, 207, 207, 212, 212, 221, 221, 230, 230, 236, 236, 256, 256, 271, 271, 278, 278, 283, 283, 307, 307, 315, 315, 321, 321], "q = (1/2, 0, 0)": [95, 95, 100, 100, 145, 145, 150, 150, 157, 157, 187, 187, 196, 196, 200, 200, 225, 225, 230, 230, 246, 246, 257, 257, 280, 280, 290, 290, 294, 294, 300, 300, 302, 302, 320, 320], "q = (1/2, 0, 1/2)": [110, 110, 113, 113, 132, 132, 137, 137, 179, 179, 202, 202, 203, 203, 209, 209, 220, 220, 222, 222, 223, 223, 241, 241, 283, 283, 286, 286, 297, 297, 302, 302, 312, 312, 316, 316], "q = (0, 1/2, 1/2)": [126, 126, 149, 149, 152, 152, 157, 157, 159, 159, 198, 198, 209, 209, 217, 217, 219, 219, 235, 235, 244, 244, 260, 260, 264, 264, 265, 265, 292, 292, 307, 307, 315, 315, 321, 321], "q = (0, 1/2, 0)": [131, 131, 146, 146, 152, 152, 156, 156, 162, 162, 196, 196, 202, 202, 221, 221, 225, 225, 228, 228, 239, 239, 252, 252, 269, 269, 282, 282, 288, 288, 297, 297, 318, 318, 322, 322], "q = (1/2, 1/2, 1/2)": [137, 137, 137, 137, 152, 152, 152, 152, 181, 181, 181, 181, 208, 208, 208, 208, 224, 224, 224, 224, 246, 246, 246, 246, 281, 281, 281, 281, 295, 295, 295, 295, 316, 316, 316, 316], "q = (1/2, 1/2, 0)": [139, 139, 139, 139, 151, 151, 151, 151, 179, 179, 179, 179, 207, 207, 207, 207, 223, 223, 223, 223, 247, 247, 247, 247, 279, 279, 279, 279, 299, 299, 299, 299, 316, 316, 316, 316]}, "dispersion_cm-1": {"(ζ, 0, 0)": {"ζ = 0": [0, 0, 0, 132, 140, 143, 146, 166, 168, 178, 182, 201, 208, 212, 218, 219, 224, 226, 226, 229, 236, 244, 247, 261, 266, 275, 276, 279, 286, 290, 297, 299, 306, 308, 318, 320], "ζ = 1/4*": [51, 52, 80, 125, 135, 146, 146, 154, 158, 182, 182, 196, 201, 206, 208, 212, 219, 226, 230, 231, 235, 246, 254, 261, 269, 278, 286, 286, 291, 294, 296, 297, 299, 315, 316, 318], "ζ = 1/2": [95, 95, 100, 100, 145, 145, 150, 150, 157, 157, 187, 187, 196, 196, 200, 200, 225, 225, 230, 230, 246, 246, 257, 257, 280, 280, 290, 290, 294, 294, 300, 300, 302, 302, 320, 320]}, "(0, ζ, 0)": {"ζ = 0": [0, 0, 0, 132, 140, 143, 146, 166, 168, 178, 182, 201, 208, 212, 218, 219, 224, 226, 226, 229, 236, 244, 247, 261, 266, 275, 276, 279, 286, 290, 297, 299, 306, 308, 318, 320], "ζ = 1/4*": [80, 83, 130, 138, 139, 142, 166, 166, 168, 172, 172, 198, 199, 210, 213, 219, 219, 224, 228, 234, 240, 245, 254, 258, 260, 277, 279, 279, 284, 298, 300, 301, 310, 311, 313, 322], "ζ = 1/2": [131, 131, 146, 146, 152, 152, 156, 156, 162, 162, 196, 196, 202, 202, 221, 221, 225, 225, 228, 228, 239, 239, 252, 252, 269, 269, 282, 282, 288, 288, 297, 297, 318, 318, 322, 322]}, "(0, 0, ζ)": {"ζ = 0": [0, 0, 0, 132, 140, 143, 146, 166, 168, 178, 182, 201, 208, 212, 218, 219, 224, 226, 226, 229, 236, 244, 247, 261, 266, 275, 276, 279, 286, 290, 297, 299, 306, 308, 318, 320], "ζ = 1/4*": [43, 45, 79, 116, 121, 146, 160, 165, 170, 174, 187, 202, 207, 209, 211, 219, 221, 224, 225, 229, 236, 241, 245, 266, 268, 274, 275, 280, 284, 290, 295, 307, 313, 315, 315, 319], "ζ = 1/2": [83, 83, 87, 87, 147, 147, 156, 156, 170, 170, 186, 186, 207, 207, 212, 212, 221, 221, 230, 230, 236, 236, 256, 256, 271, 271, 278, 278, 283, 283, 307, 307, 315, 315, 321, 321]}}, "density_of_states": {"bin_width_cm-1": 20, "percent_of_modes": [0, 0, 0, 1, 1, 3, 6, 9, 6, 6, 13, 13, 7, 7, 11, 15, 1]}, "mean_frequency_cm-1": 224, "mean_frequency_by_element_cm-1": {"V": 217, "Co": 229, "As": 225}, "debye_temperature_of_the_mean_frequency_K": 429, "widest_gap_cm-1": 0, "zero_point_energy_meV_per_atom": 41.6, "vibrational_free_energy_meV_per_atom": {"50 K": 41, "100 K": 40, "200 K": 28, "298 K": 6, "600 K": -103, "1000 K": -305}, "vibrational_entropy_J_per_K_mol_atoms": {"50 K": 1.0, "100 K": 5.8, "200 K": 17.0, "298 K": 25.6, "600 K": 42.1, "1000 K": 54.6}, "isochoric_heat_capacity_J_per_K_mol_atoms": {"50 K": 3.1, "100 K": 11.6, "200 K": 20.0, "298 K": 22.5, "600 K": 24.3, "1000 K": 24.7}, "isochoric_specific_heat_at_298_K_J_per_g_K": 0.366, "mean_on_site_force_constant_N_per_m": {"V": 150, "Co": 196, "As": 249}, "rms_displacement_along_one_axis_at_298_K_Å": {"V": 0.066, "Co": 0.061, "As": 0.058}, "rms_displacement_along_one_axis_at_0_K_Å": {"V": 0.041, "Co": 0.037, "As": 0.034}, "rms_displacement_by_axis_at_298_K_Å": {"V": {"a": 0.067, "b": 0.066, "c": 0.064}, "Co": {"a": 0.062, "b": 0.062, "c": 0.06}, "As": {"a": 0.059, "b": 0.057, "c": 0.059}}}, "ground_state": {"method": "r²SCAN", "program": "dft", "energy_above_hull_meV_per_atom": 0, "magnetic_order": "antiferromagnetic"}, "notes_on_the_results": {"notes": ["With so small a gap the electrons are smeared by 0.15 eV, as a metal's are, which can put some of them across it.", "The band gap in r²SCAN is too small for Born charges, so the LO–TO splitting is left out near Γ, and the top of each band of modes may be too low. So may the highest frequency, and any gap between the bands may be too wide or not be real.", "The zone's boundary is listed only where a wave doubles the cell. The softest mode there has 40% of its kinetic energy on As, 33% on Co and 27% on V, and moves the atoms mostly along b.", "The spectrum has no gap wider than 6 cm⁻¹.", "The forces are those of its calculated antiferromagnetic order at 0 K.", "The remaining notes are on the crystal's structure and ground state.", "Learned potentials relaxed some other structures of this formula and put them higher, and DFT didn't calculate them, so one may still be lower.", "Calculated moments can open a gap as narrow as this crystal's in one that is really a metal, as r²SCAN's do in TaSe₂, though a real gap may also be wider."]}, "run_times": {"this_property": ["r²SCAN single point, 51 runs (spin-polarised): from 44 s (12 atoms, 384 k-points) to 4.6 min (24 atoms, 192 k-points) on 16 vCPUs, summing to 2.1 h.", "phonopy, phonon spectrum and thermal properties from given force constants (12 atoms): 2 s on 4 vCPUs (AMD EPYC).", "phonopy, phonon density of states from given force constants (12 atoms): 2 s on 4 vCPUs (AMD EPYC).", "phonopy, phonon dispersion from given force constants (12 atoms): 1 s on 4 vCPUs (AMD EPYC).", "Together these used 33 vCPU-hours."]}}